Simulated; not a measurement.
{"formula": "Ag3AmS3", "space_group": "R-3", "property": "band gap", "method": {"name": "HSE06, without phonons or spin–orbit coupling", "program": "our DFT code", "known_error": "We have no test on such magnets, and in our tests on four magnetic dioxides of actinides HSE06 missed the measured gap by 0.3 eV on average."}, "notes": ["With americium this gap may depend on the code: in our one test, of its diiodide, VASP's was 0.4 eV narrower than our DFT code's.", "HSE06 with spin–orbit coupling isn't set up here for magnets.", "Spin–orbit coupling, which is left out, splits a partly filled f shell, and may change this gap markedly.", "The remaining notes are on the crystal's structure and ground state.", "Nearly all the compounds of Am from which the hull is built are copies of like elements' compounds, so a missing competing phase is likelier than usual.", "A partly filled 5f shell has several states in r²SCAN, and a calculation can end in one that is up to 0.1 eV per atom above the lowest, with another gap and another ranking of the magnetic orders. In our tests against measurement, r²SCAN bound trivalent americium too weakly, by about 0.8 eV for each Am atom, and tetravalent by 0.4. So it can make americium divalent where it really isn't.", "The ground state's moments on americium are the spins alone, without the orbital moments that spin–orbit coupling brings. In trivalent americium, the usual kind, the orbital moment cancels the spin, so americium may really have no moment.", "r²SCAN puts the filled 5f levels of americium too high and the empty ones too low, which can close a gap, and then makes its magnetic order unreliable.", "r²SCAN can give a metal moments that are too large, or that the real one lacks, and can choose the wrong order."], "caution": "Some of these results are doubtful; see the notes after them.", "values": {"band_gap_eV": 0.77, "gap_type": "direct", "valence_top_at": "Γ", "conduction_bottom_at": "Γ", "least_direct_gap_eV": 0.77, "band_gap_with_spin_orbit_eV": null}, "structure": {"cell": {"a": 7.249, "c": 20.314}, "sites": [["Ag", "18f", 0.0029, 0.3187, 0.1231], ["Am", "6c", 0, 0, 0.3338], ["S", "18f", 0.002, 0.3522, 0.9231]], "relaxed_in": "r²SCAN", "starting_structure": "a guess, made by putting other elements into another crystal's structure, with its cell estimated from like compounds, by learned potentials and a fit to DFT's volumes"}, "ground_state": {"method": "r²SCAN", "program": "our DFT code", "energy_above_hull_meV_per_atom": 23, "band_gap_eV": 0.0, "band_gap_with_spin_orbit_eV": 0.0, "magnetic_order": "ferromagnetic"}, "notes_on_the_results": {"notes": ["Both edges belong to the majority spin.", "HSE06's state is the lower of two that were found with the d or f orbitals filled differently, by 54 meV per atom.", "The structure was relaxed as a metal's, since r²SCAN leaves it no gap.", "The remaining notes are on the crystal's structure and ground state.", "Spin–orbit coupling takes the ground state's density of states at the Fermi level from 0.45 to 0.59 per eV per atom."]}, "run_times": {"this_property": ["Our DFT code, HSE06 single point with band energies (14 atoms, 4×4×4 k-mesh, bands at 3 k-points, spin-polarised): 11 min on 16 vCPUs (Intel Xeon).", "Our DFT code, HSE06 single point with band energies, 2 runs (14 atoms, 4×4×4 k-mesh, spin-polarised): 3.6 min (bands at 3 k-points) and 4.3 min (bands at 7 k-points) on 32 vCPUs (Intel Xeon).", "Our DFT code, PBEsol+U single point, 2 runs (14 atoms, 2×2×2 k-mesh, spin-polarised): 18 s to 2.1 min each on 4 vCPUs (Intel Xeon).", "Our DFT code, PBEsol+U search for the lowest filling of the orbitals (14 atoms, 2×2×2 k-mesh, spin-polarised, light settings): 3.6 min on 4 vCPUs (Intel Xeon).", "Together these used 7.6 vCPU-hours."]}}